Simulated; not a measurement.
{"formula": "K3GdNb2O8", "space_group": "P-3m1", "property": "electric field gradients and quadrupole couplings", "method": {"name": "r²SCAN", "program": "dft", "known_error": "In our tests on 74 crystals, none a known magnet or with a U, 83 quadrupole couplings lay typically 10% from the measured ones, but small ones can be far off, and in four salts with nearly degenerate d orbitals Fe's Mössbauer splittings were mostly 1.6 to 3 times too large."}, "notes": ["The gradients are for atoms at rest. Vzz is the tensor's principal value of largest size. A coupling is the size of eQVzz/h, for the isotope's tabulated quadrupole moment Q (Stone, IAEA, INDC(NDS)-0833, 2021). A site's number counts its element's sites in the structure's order.", "Spin–orbit coupling is left out, which can move the gradients at and beside Gd. In our tests it moved some heavy elements' by next to nothing, and Bi's in Bi₂Se₃ by over half.", "The gradient at Gd is less sure than the known error says: in our tests on three metals, Gd's was 0.4 to 1.6 times the measured one.", "The gradients are those of the magnetic state, whose order, uneven filling of the orbitals or slight distortion can give a site a gradient or an asymmetry that the structure's symmetry forbids. Where it makes a site's atoms differ, the largest is given. An NQR line leaves out the hyperfine field of that order, which would split it.", "The remaining notes are on the crystal's structure and ground state.", "In a wide-gap oxide of Ti, V, Nb, Ta, Mo or W, the gap in r²SCAN is typically 0 to 15% below the measured edge of absorption, by our tests.", "r²SCAN can choose the wrong magnetic order, or give one to a crystal that really has none."], "caution": "The crystal's structure or ground state is in some doubt; see the notes after the results.", "values": {"sites": {"K1": {"Vzz_1e21_V_per_m2": -1.72, "asymmetry": 0.0, "isotope": "39K", "quadrupole_coupling_size_MHz": 2.51, "highest_NQR_line_MHz": 1.25}, "K2": {"Vzz_1e21_V_per_m2": -1.96, "asymmetry": 0.0, "isotope": "39K", "quadrupole_coupling_size_MHz": 2.86, "highest_NQR_line_MHz": 1.43}, "Gd": {"Vzz_1e21_V_per_m2": -9.35, "asymmetry": 0.0, "isotope": "155Gd", "quadrupole_coupling_size_MHz": 287, "highest_NQR_line_MHz": 144}, "Nb": {"Vzz_1e21_V_per_m2": -6.15, "asymmetry": 0.0, "Vzz_axis": "along c (towards a neighbouring O)", "isotope": "93Nb", "quadrupole_coupling_size_MHz": 47.6, "highest_NQR_line_MHz": 7.94}, "O1": {"Vzz_1e21_V_per_m2": -1.3, "asymmetry": 0.0, "isotope": "17O", "quadrupole_coupling_size_MHz": 0.806, "highest_NQR_line_MHz": 0.242}, "O2": {"Vzz_1e21_V_per_m2": -1.05, "asymmetry": 0.23, "isotope": "17O", "quadrupole_coupling_size_MHz": 0.651, "highest_NQR_line_MHz": 0.193}}}, "structure": {"cell": {"a": 6.142, "c": 7.634}, "sites": [["K", "1a", 0, 0, 0], ["K", "2d", "1/3", "2/3", 0.3359], ["Gd", "1b", 0, 0, 0.5], ["Nb", "2d", "1/3", "2/3", 0.7761], ["O", "2d", "1/3", "2/3", 0.0108], ["O", "6i", 0.1708, 0.8292, 0.6828]], "relaxed_in": "r²SCAN", "starting_structure": "a calculated one, made by putting other elements into a structure from the Materials Project or the Crystallography Open Database and relaxing it with the learned potential PET-OMat"}, "ground_state": {"method": "r²SCAN", "program": "dft", "energy_above_hull_meV_per_atom": 31, "magnetic_order": "ferromagnetic", "kind_of_order_is_decided_in_this_method": false}, "notes_on_the_results": {"notes": ["By Löwdin's projections, Nb's d orbitals hold 3.25 electrons, and dxy + dx²−y² − (dxz + dyz)/2 − dz² is −0.15, with z along the axis of Vzz. These counts move charge from anions to cations, so they compare only between sites with like neighbours, and to about 0.03 electron. A positive imbalance makes Vzz more positive, but uneven p orbitals, which aren't counted, often outweigh it.", "The remaining notes are on the crystal's structure and ground state.", "The magnetic order is undecided, since the lowest states are too close to rank with confidence.", "The gap depends on the order: in r²SCAN and on the same k-points, another state, with opposed spins and no net moment, has a gap that is 0.09 eV wider."]}, "run_times": {"this_property": ["r²SCAN single point with electric field gradients (14 atoms, 144 k-points, spin-polarised): 83 s on 4 vCPUs (Intel Xeon).", "r²SCAN single point (14 atoms, 144 k-points, spin-polarised): 90 s on 4 vCPUs (Intel Xeon).", "Together these used 12 vCPU-minutes."]}}